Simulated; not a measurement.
{"formula": "K2PbF6", "space_group": "P-3m1", "property": "elastic stiffness", "method": {"name": "r²SCAN, from the stresses under strains of about 1% with the atoms relaxed, at 0 K", "program": "dft", "known_error": "In our tests of r²SCAN on semiconductors and insulators without moments, the bulk modulus was typically 6% from the measured one (167 crystals), and the shear modulus 4%, mostly too high (57)."}, "notes": ["The constants are the independent ones, in Voigt's notation, with x along a and y in the plane of a and b.", "The first three moduli are a polycrystal's, as Hill's means of Reuss's and Voigt's bounds, and they give the sound speeds and the Debye temperature. The hydrostatic bulk modulus is a single crystal's, in the limit of zero pressure. The minimum conductivity is Cahill's estimate of what vibrations alone would carry in the same solid fully disordered, at high temperature, and isn't the crystal's.", "An elastically stable crystal can still have unstable vibrations.", "The values leave out spin–orbit coupling.", "The remaining notes are on the crystal's structure and ground state.", "The gap of a halide in r²SCAN is typically 25 to 35% too narrow, by our tests."], "structure": {"cell": {"a": 6.019, "c": 4.565}, "sites": [["K", "2d", "1/3", "2/3", 0.2906], ["Pb", "1a", 0, 0, 0], ["F", "6i", 0.1692, 0.8308, 0.7608]], "relaxed_in": "r²SCAN", "starting_structure": "a calculated one, made by putting other elements into a structure from the Materials Project or the Crystallography Open Database and relaxing it with the learned potential PET-OMat"}, "values": {"bulk_modulus_GPa": 30.4, "shear_modulus_GPa": 14.9, "young_modulus_GPa": 38.5, "poisson_ratio": 0.29, "elastically_stable": true, "elastic_constants_GPa": {"C11": 55.1, "C12": 21.5, "C13": 20.2, "C33": 42.1, "C44": 14.3, "C14": -1.4}, "density_g_per_cm3": 4.63, "hydrostatic_bulk_modulus_GPa": 30.1, "bulk_modulus_bounds_GPa": [30.1, 30.7], "shear_modulus_bounds_GPa": [14.8, 15.1], "universal_anisotropy_index": 0.13, "bulk_over_shear_modulus": 2.03, "young_moduli_along_x_y_z_GPa": [42.1, 42.1, 31.4], "linear_compressibilities_along_x_y_z_per_TPa": [9.09, 9.09, 15.0], "longitudinal_sound_speed_km_per_s": 3.3, "transverse_sound_speed_km_per_s": 1.8, "mean_sound_speed_km_per_s": 2.0, "debye_temperature_K": 237, "minimum_lattice_thermal_conductivity_W_per_m_K": 0.61}, "ground_state": {"method": "r²SCAN", "program": "dft", "energy_above_hull_meV_per_atom": 0, "magnetic_order": "none"}, "run_times": {"this_property": ["r²SCAN relaxation in a fixed cell for the elastic constants, 4 runs (9 atoms, 175 k-points): from 9 s (4 steps) to 13 s (3 steps) on 16 vCPUs (Intel Xeon), summing to 42 s.", "r²SCAN relaxation in a fixed cell for the elastic constants (9 atoms, 175 k-points, 1 step): 9 s on 4 vCPUs (Intel Xeon).", "Together these used 12 vCPU-minutes."]}}